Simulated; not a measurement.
{"formula": "Cd2SeS", "space_group": "P3m1", "property": "point defect", "of": {"defect": "Li on Cd's site", "site": ["Cd", "1a", 0, 0, 0]}, "method": {"name": "DD-RSH-CAM supercell at one k-point, with the atoms held where r²SCAN+rVV10 left them after a search in PBEsol, and corrected for its size", "program": "VASP 6.6.1, with our DFT code for the band gap and the permittivities, and pydefect 0.10.1 for the correction", "known_error": "Four deep acceptors' levels were 0.4 to 1.2 eV deeper than measured."}, "notes": ["Charges from +1 to −1 were calculated, in a supercell of 48 atoms whose images lie 10.9 Å apart. There, at one mean-value k-point, away from Γ, VASP relaxed eleven defect structures with PBEsol, and then, with r²SCAN+rVV10, the best at each charge that the defect held. A relaxation stops, often at its first step in the second functional, once it is predicted to gain under 4 meV more in the first or 8 meV in the second, and that gain is counted. One that runs out of steps may have up to 50 meV left. The size correction (after Kumagai and Oba) uses a static permittivity of 9.1 to 9.6 by axis. Of two sites it is on the one that is lowest at a charge of −1, by 0.08 eV in PBEsol. Its other charges were started only there, and on another site its levels may differ.", "This Li has no valence electron left to give once the defect's charge is −1, so at +1 the further holes are on the host's atoms. Only the nearest neighbours are listed, so longer bonds may be left out.", "The remaining notes are on the crystal's structure and ground state.", "The gap in r²SCAN+rVV10 is typically 20 to 30% too narrow, by our tests."], "caution": "Some of these results are doubtful; see the notes after them.", "structure": {"cell": {"a": 4.227, "c": 6.896}, "sites": [["Cd", "1a", 0, 0, 0], ["Cd", "1b", "1/3", "2/3", 0.4787], ["Se", "1a", 0, 0, 0.6162], ["S", "1b", "1/3", "2/3", 0.111]], "relaxed_in": "r²SCAN+rVV10", "starting_structure": "a calculated one from the Materials Project"}, "values": {"host_band_gap_eV": 2.26, "stable_charges": [1, -1], "further_charges_may_be_stable": true, "transition_levels": [{"charges": "+1/-1", "above_valence_band_eV": 0.5, "below_conduction_band_eV": 1.76}]}, "ground_state": {"method": "r²SCAN+rVV10", "program": "our DFT code", "energy_above_hull_meV_per_atom": 7, "magnetic_order": "none"}, "notes_on_the_results": {"notes": ["VASP then ran DD-RSH-CAM on three of the defect's structures and on the perfect cell, with the atoms held. Those are the states that were stable in r²SCAN or might become so, and the hybrid hasn't tested any other charge. The valence-band top is the perfect cell's highest level, moved by r²SCAN's step from its k-point to the true top, and the gap of 2.3 eV is DD-RSH-CAM's by our DFT code. DD-RSH-CAM's share of exact exchange falls from 100% at short range to 17% at long range, which is the inverse of the crystal's electronic permittivity, and is half way between at 0.4 Å.", "As the Fermi level rises through the gap, the defect's charge goes from +1 to −1. (+1/−1) lies 0.50 eV above the valence-band top and 1.76 eV below the conduction-band bottom. It takes more than one electron at once (negative U), and there the charge 0 lies 0.38 eV higher by a hydrogen-like estimate.", "Counting from the valence-band top, the study from r²SCAN+rVV10's energies, in HSE06's gap of 1.7 eV, has (0/−1) shallow, about 0.12 eV from the valence-band top by a hydrogen-like model.", "At a charge of −1, it has 3 S at 2.49 Å and 1 Se at 2.59 Å, where Cd had 3 S at 2.56 Å and 1 Se at 2.65 Å. At a charge of +1, it has 3 S at 2.33 to 2.45 Å and 1 Se at 2.44 Å, where Cd had 3 S at 2.56 Å and 1 Se at 2.65 Å, and lies 0.4 Å off the site, and 2 S atoms have moved 1.1 Å off their sites, and two S have formed a bond of 2.11 Å.", "In DD-RSH-CAM some of the charge is in a band at a charge of 0, so that state is left out.", "A charge of 0 came out stable in r²SCAN, and here its energy is only an estimate, so the level that skips it may be false."]}, "run_times": {"this_property": ["Our DFT code, r²SCAN DFPT permittivity and Born charges with their ground state (4 atoms, 243 k-points, further k-points of its own for the field's response): 76 s on 4 vCPUs (AMD EPYC).", "Our DFT code, RPA@r²SCAN dielectric matrix at one q-point with its ground state (4 atoms, 9 k-points, 958 empty bands, 150 eV screening cutoff): 16 s on 16 vCPUs (AMD EPYC).", "Our DFT code, DD-RSH-CAM single point (4 atoms, 196 k-points): 30 s on 16 vCPUs (AMD EPYC).", "Our DFT code, r²SCAN single point, 2 runs (4 atoms): 7 s (144 k-points) and 11 s (450 k-points) on 4 vCPUs (AMD EPYC).", "Our DFT code, r²SCAN single point with band energies, 3 runs (4 atoms): from 7 s (144 k-points, bands at 3 k-points) to 11 s (240 k-points, bands at 4 k-points) on 4 vCPUs (AMD EPYC), summing to 28 s.", "Our DFT code, HSE06 single point (4 atoms, 196 k-points): 14 s on 16 vCPUs (AMD EPYC).", "Our DFT code, r²SCAN DFPT Γ-point phonons, permittivity and Born charges with their ground state (4 atoms, 243 k-points, further k-points of its own for the field's response): 39 s on 16 vCPUs (AMD EPYC).", "pydefect, finite-size charge corrections, 12 runs: 2 to 4 s each on 4 vCPUs, summing to 33 s.", "Its runs, timed or not, include those on the perfect crystal, and the semilocal search for the defect's structures."]}}